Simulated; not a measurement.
{"formula": "ThTa2O7", "space_group": "C2/m", "property": "infrared spectrum", "method": {"name": "r²SCAN, from the harmonic vibrations at Γ and the Born charges", "program": "dft", "known_error": "In our tests of r²SCAN on 200 measured infrared and Raman lines of 41 crystals, half of the frequencies were within 1.6% and nine in ten within 7%, soft ones worst, but no intensity was compared with a measurement."}, "notes": ["By symmetry, the optical modes are 20Ag + 10Bg, seen in Raman spectra alone; and 9Au + 18Bu, seen in infrared spectra alone.", "Only a few kinds of bond are examined in naming a mode's motion, so it may also stretch others.", "The lines are at their harmonic, transverse frequencies. Stability away from Γ wasn't calculated. Intensities are areas, averaged over directions and for a mole of the formula as it's written. A relative one has the largest as 100, and is null where symmetry forbids the line. Brackets give the direction of the field that is absorbed. Only the main shares of the kinetic energy are given.", "The values leave out spin–orbit coupling.", "The remaining notes are on the crystal's structure and ground state.", "In a wide-gap oxide of Ti, V, Nb, Ta, Mo or W, the gap in r²SCAN is typically 0 to 15% below the measured edge of absorption, by our tests."], "values": {"infrared_active_lines": 27, "strongest_line_cm-1": 209, "its_intensity_km_per_mol": 3462, "total_intensity_km_per_mol": 14138, "highest_polar_longitudinal_frequency_cm-1": 828, "lines": [{"frequency_cm-1": 54, "symmetry": "Bg", "relative_intensity": null, "raman_active": true, "kinetic_energy": "Ta 88%"}, {"frequency_cm-1": 67, "symmetry": "Au (∥ b)", "relative_intensity": 0, "raman_active": false, "kinetic_energy": "Ta 95%"}, {"frequency_cm-1": 77, "symmetry": "Bg", "relative_intensity": null, "raman_active": true, "kinetic_energy": "Ta 66%, Th 31%"}, {"frequency_cm-1": 87, "symmetry": "Ag", "relative_intensity": null, "raman_active": true, "kinetic_energy": "Th 88%"}, {"frequency_cm-1": 89, "symmetry": "Au (∥ b)", "relative_intensity": 0, "raman_active": false, "kinetic_energy": "Th 58%, Ta 37%"}, {"frequency_cm-1": 94, "symmetry": "Bg", "relative_intensity": null, "raman_active": true, "kinetic_energy": "Th 54%, Ta 38%"}, {"frequency_cm-1": 104, "symmetry": "Ag", "relative_intensity": null, "raman_active": true, "kinetic_energy": "Ta 61%, Th 28%"}, {"frequency_cm-1": 105, "symmetry": "Bu (⊥ b)", "relative_intensity": 0, "raman_active": false, "kinetic_energy": "Ta 72%, Th 21%"}, {"frequency_cm-1": 128, "symmetry": "Bu (⊥ b)", "relative_intensity": 6, "raman_active": false, "kinetic_energy": "Th 65%, Ta 24%"}, {"frequency_cm-1": 129, "symmetry": "Ag", "relative_intensity": null, "raman_active": true, "kinetic_energy": "Ta 60%, Th 24%, O 16%"}, {"frequency_cm-1": 140, "symmetry": "Bg", "relative_intensity": null, "raman_active": true, "kinetic_energy": "O 92%"}, {"frequency_cm-1": 148, "symmetry": "Bu (⊥ b)", "relative_intensity": 8, "raman_active": false, "kinetic_energy": "Th 41%, Ta 37%, O 22%"}, {"frequency_cm-1": 169, "symmetry": "Bu (⊥ b)", "relative_intensity": 0, "raman_active": false, "kinetic_energy": "Ta 62%, O 37%"}, {"frequency_cm-1": 179, "symmetry": "Ag", "relative_intensity": null, "raman_active": true, "kinetic_energy": "Ta 41%, Th 41%, O 18%"}, {"frequency_cm-1": 195, "symmetry": "Ag", "relative_intensity": null, "raman_active": true, "kinetic_energy": "Ta 74%, O 23%"}, {"frequency_cm-1": 209, "symmetry": "Au (∥ b)", "relative_intensity": 100, "raman_active": false, "kinetic_energy": "O 85%"}, {"frequency_cm-1": 211, "symmetry": "Bg", "relative_intensity": null, "raman_active": true, "kinetic_energy": "O 97%"}, {"frequency_cm-1": 212, "symmetry": "Ag", "relative_intensity": null, "raman_active": true, "kinetic_energy": "Ta 62%, O 35%"}, {"frequency_cm-1": 216, "symmetry": "Au (∥ b)", "relative_intensity": 0, "raman_active": false, "kinetic_energy": "O 96%"}, {"frequency_cm-1": 231, "symmetry": "Bu (⊥ b)", "relative_intensity": 15, "raman_active": false, "kinetic_energy": "O 91%"}, {"frequency_cm-1": 258, "symmetry": "Ag", "relative_intensity": null, "raman_active": true, "kinetic_energy": "O 89%"}, {"frequency_cm-1": 265, "symmetry": "Au (∥ b)", "relative_intensity": 0, "raman_active": false, "kinetic_energy": "O 99%"}, {"frequency_cm-1": 272, "symmetry": "Ag", "relative_intensity": null, "raman_active": true, "kinetic_energy": "O 76%, Ta 23%"}, {"frequency_cm-1": 279, "symmetry": "Bu (⊥ b)", "relative_intensity": 24, "raman_active": false, "kinetic_energy": "O 83%, Ta 16%"}, {"frequency_cm-1": 280, "symmetry": "Bg", "relative_intensity": null, "raman_active": true, "kinetic_energy": "O 99%"}, {"frequency_cm-1": 293, "symmetry": "Bu (⊥ b)", "relative_intensity": 28, "raman_active": false, "kinetic_energy": "O 79%, Ta 21%"}, {"frequency_cm-1": 314, "symmetry": "Ag", "relative_intensity": null, "raman_active": true, "kinetic_energy": "O 93%"}, {"frequency_cm-1": 318, "symmetry": "Ag", "relative_intensity": null, "raman_active": true, "kinetic_energy": "O 75%, Ta 20%"}, {"frequency_cm-1": 325, "symmetry": "Au (∥ b)", "relative_intensity": 17, "raman_active": false, "kinetic_energy": "O 98%"}, {"frequency_cm-1": 330, "symmetry": "Bu (⊥ b)", "relative_intensity": 10, "raman_active": false, "kinetic_energy": "O 91%"}, {"frequency_cm-1": 342, "symmetry": "Bg", "relative_intensity": null, "raman_active": true, "kinetic_energy": "O 98%"}, {"frequency_cm-1": 346, "symmetry": "Bu (⊥ b)", "relative_intensity": 6, "raman_active": false, "kinetic_energy": "O 83%, Ta 16%"}, {"frequency_cm-1": 361, "symmetry": "Ag", "relative_intensity": null, "raman_active": true, "kinetic_energy": "O 84%, Ta 16%"}, {"frequency_cm-1": 374, "symmetry": "Au (∥ b)", "relative_intensity": 12, "raman_active": false, "kinetic_energy": "O 99%"}, {"frequency_cm-1": 395, "symmetry": "Bu (⊥ b)", "relative_intensity": 18, "raman_active": false, "kinetic_energy": "O 92%"}, {"frequency_cm-1": 399, "symmetry": "Ag", "relative_intensity": null, "raman_active": true, "kinetic_energy": "O 98%"}, {"frequency_cm-1": 410, "symmetry": "Bu (⊥ b)", "relative_intensity": 2, "raman_active": false, "kinetic_energy": "O 95%", "motion": "stretches Ta–O"}, {"frequency_cm-1": 423, "symmetry": "Bu (⊥ b)", "relative_intensity": 29, "raman_active": false, "kinetic_energy": "O 95%", "motion": "stretches Ta–O"}, {"frequency_cm-1": 443, "symmetry": "Ag", "relative_intensity": null, "raman_active": true, "kinetic_energy": "O 91%"}, {"frequency_cm-1": 448, "symmetry": "Bg", "relative_intensity": null, "raman_active": true, "kinetic_energy": "O 99%"}, {"frequency_cm-1": 458, "symmetry": "Bu (⊥ b)", "relative_intensity": 32, "raman_active": false, "kinetic_energy": "O 97%", "motion": "stretches Ta–O"}, {"frequency_cm-1": 483, "symmetry": "Ag", "relative_intensity": null, "raman_active": true, "kinetic_energy": "O 99%", "motion": "stretches Ta–O"}, {"frequency_cm-1": 553, "symmetry": "Bu (⊥ b)", "relative_intensity": 6, "raman_active": false, "kinetic_energy": "O 96%", "motion": "stretches Ta–O"}, {"frequency_cm-1": 572, "symmetry": "Ag", "relative_intensity": null, "raman_active": true, "kinetic_energy": "O 99%", "motion": "stretches Ta–O"}, {"frequency_cm-1": 586, "symmetry": "Bu (⊥ b)", "relative_intensity": 16, "raman_active": false, "kinetic_energy": "O 98%", "motion": "stretches Ta–O"}, {"frequency_cm-1": 589, "symmetry": "Au (∥ b)", "relative_intensity": 26, "raman_active": false, "kinetic_energy": "O 100%", "motion": "stretches Ta–O"}, {"frequency_cm-1": 591, "symmetry": "Bg", "relative_intensity": null, "raman_active": true, "kinetic_energy": "O 100%", "motion": "stretches Ta–O"}, {"frequency_cm-1": 596, "symmetry": "Bg", "relative_intensity": null, "raman_active": true, "kinetic_energy": "O 100%", "motion": "stretches Ta–O"}, {"frequency_cm-1": 598, "symmetry": "Au (∥ b)", "relative_intensity": 29, "raman_active": false, "kinetic_energy": "O 100%", "motion": "stretches Ta–O"}, {"frequency_cm-1": 611, "symmetry": "Ag", "relative_intensity": null, "raman_active": true, "kinetic_energy": "O 97%", "motion": "stretches Ta–O"}, {"frequency_cm-1": 659, "symmetry": "Ag", "relative_intensity": null, "raman_active": true, "kinetic_energy": "O 100%", "motion": "stretches Ta–O"}, {"frequency_cm-1": 676, "symmetry": "Ag", "relative_intensity": null, "raman_active": true, "kinetic_energy": "O 98%", "motion": "stretches Ta–O"}, {"frequency_cm-1": 699, "symmetry": "Bu (⊥ b)", "relative_intensity": 13, "raman_active": false, "kinetic_energy": "O 95%", "motion": "stretches Ta–O"}, {"frequency_cm-1": 744, "symmetry": "Ag", "relative_intensity": null, "raman_active": true, "kinetic_energy": "O 98%", "motion": "stretches Ta–O"}, {"frequency_cm-1": 759, "symmetry": "Bu (⊥ b)", "relative_intensity": 6, "raman_active": false, "kinetic_energy": "O 98%", "motion": "stretches Ta–O"}, {"frequency_cm-1": 802, "symmetry": "Bu (⊥ b)", "relative_intensity": 0, "raman_active": false, "kinetic_energy": "O 99%", "motion": "stretches Ta–O"}, {"frequency_cm-1": 822, "symmetry": "Ag", "relative_intensity": null, "raman_active": true, "kinetic_energy": "O 98%", "motion": "stretches Ta–O"}]}, "structure": {"cell": {"a": 15.49, "b": 3.887, "c": 8.354, "beta": 96.01}, "sites": [["Th", "4i", 0.1877, 0, 0.1671], ["Ta", "4i", 0.3918, 0, 0.5198], ["Ta", "4i", 0.4289, 0, 0.1334], ["O", "4i", 0.0855, 0, 0.8891], ["O", "4i", 0.1069, 0, 0.4347], ["O", "4i", 0.3032, 0, 0.6651], ["O", "4i", 0.3051, 0, 0.0027], ["O", "4i", 0.3326, 0, 0.3073], ["O", "4i", 0.4435, 0, 0.8916], ["O", "4i", 0.4875, 0, 0.3587]], "relaxed_in": "r²SCAN", "starting_structure": "a calculated one from the Materials Project"}, "ground_state": {"method": "r²SCAN", "program": "dft", "energy_above_hull_meV_per_atom": 0, "magnetic_order": "none"}, "notes_on_the_results": {"notes": ["The Born charges, as means over directions and each element's atoms, are 5.87 for Th, 6.68 for Ta and −2.75 for O. A line's dipole needn't follow from the mean Born charges, since their principal values run from 5.50 to 7.96 for Ta and from −6.18 to −1.06 for O."]}, "run_times": {"this_property": ["r²SCAN DFPT Γ-point phonons, permittivity and Born charges with their ground state (20 atoms, 48 k-points, further k-points of its own for the field's response): 9.4 min on 4 vCPUs (AMD EPYC 7R43)."]}}